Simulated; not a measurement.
{"formula": "YScMo2C3", "space_group": "Cm", "property": "Bader charges", "method": {"name": "r²SCAN, with Bader's analysis of the density", "program": "our DFT code", "known_error": "In our tests on over 100 crystals, our DFT code's and VASP's mean charges of an element differed by 0.01 e in the median, and by about 0.3 e at most, in perchlorates, where our DFT code's match a calculation with all the electrons."}, "notes": ["Sites are numbered by element in the order of the structure's list, and are given only where an element's atoms differ by 0.05 e or more.", "A Bader charge is not an oxidation state: in a salt it's usually smaller, and in an alloy it also counts how the atoms share the space.", "Our own script averages the atoms' charges, and gives any maximum of the density on a bond between two like atoms of a non-metal or metalloid to those atoms.", "Electrons between the atoms, as in an electride, count as an atom's unless the density has a maximum there."], "structure": {"cell": {"a": 11.203, "b": 3.33, "c": 5.572, "beta": 109.31}, "sites": [["Y", "2a", 0, 0, 0], ["Sc", "2a", 0.2332, 0, 0.6323], ["Mo", "2a", 0.4667, 0, 0.4523], ["Mo", "2a", 0.762, 0, 0.1878], ["C", "2a", 0.3378, 0, 0.0655], ["C", "2a", 0.6175, 0, 0.334], ["C", "2a", 0.8818, 0, 0.562]], "relaxed_in": "r²SCAN", "starting_structure": "a calculated one from the Open Quantum Materials Database"}, "values": {"mean_charges_e": {"Y": 1.71, "Sc": 1.68, "Mo": 0.9, "C": -1.73}, "charges_of_unlike_sites_e": {"Mo1": 0.88, "Mo2": 0.93, "C1": -1.73, "C2": -1.77, "C3": -1.7}, "mean_basin_volumes_Å3": {"Y": 14.1, "Sc": 10.7, "Mo": 16.3, "C": 13.6}}, "ground_state": {"method": "r²SCAN", "program": "our DFT code", "energy_above_hull_meV_per_atom": 60, "magnetic_order": "none"}, "run_times": {"this_property": ["Our DFT code, r²SCAN single point with Bader charges (7 atoms, 972 k-points): 23 s on 16 vCPUs (Intel Xeon)."]}}